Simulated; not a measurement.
{"formula": "C13H12F3N5", "space_group": "P-1", "property": "Bader charges", "method": {"name": "r²SCAN+rVV10, with Bader's analysis of the density", "program": "our DFT code", "known_error": "In our tests on over 100 crystals, our DFT code's and VASP's mean charges of an element differed by 0.01 e in the median, and by about 0.3 e at most, in perchlorates, where our DFT code's match a calculation with all the electrons."}, "notes": ["Sites are numbered by element in the order of the structure's list, and are given only where an element's atoms differ by 0.05 e or more.", "A Bader charge is not an oxidation state: in a salt it's usually smaller, and in an alloy it also counts how the atoms share the space.", "Our own script averages the atoms' charges, and gives any maximum of the density on a bond between two like atoms of a non-metal or metalloid to those atoms.", "The remaining notes are on the crystal's structure and ground state.", "In a crystal of molecules, the gap in r²SCAN+rVV10 was typically 35 to 45% narrower than by G₀W₀ in our tests."], "structure": {"cell": {"a": 7.046, "b": 8.838, "c": 10.374, "alpha": 85.51, "beta": 77.98, "gamma": 88.29}, "sites": [["C", "2i", -0.0004, 0.3175, 0.0811], ["C", "2i", 0.0739, 0.1722, 0.9168], ["C", "2i", 0.1493, 0.685, 0.9893], ["C", "2i", 0.1881, 0.0661, 0.8266], ["C", "2i", 0.274, 0.4081, 0.6357], ["C", "2i", 0.2952, 0.8243, 0.5269], ["C", "2i", 0.3065, 0.1068, 0.1916], ["C", "2i", 0.3309, 0.1946, 0.0574], ["C", "2i", 0.3416, 0.4524, 0.7442], ["C", "2i", 0.3584, 0.6827, 0.3245], ["C", "2i", 0.3921, 0.3185, 0.5471], ["C", "2i", 0.4241, 0.7265, 0.4335], ["C", "2i", 0.4746, 0.5931, 0.2354], ["H", "2i", 0.105, 0.0398, 0.7541], ["H", "2i", 0.1314, 0.4449, 0.6217], ["H", "2i", 0.2048, 0.1658, 0.266], ["H", "2i", 0.2214, 0.9609, 0.8807], ["H", "2i", 0.2531, -0.0072, 0.1882], ["H", "2i", 0.2171, 0.7185, 0.3069], ["H", "2i", 0.3258, 0.1153, 0.7744], ["H", "2i", 0.3412, 0.2847, 0.4622], ["H", "2i", 0.3999, 0.3034, 0.058], ["H", "2i", 0.4216, 0.1328, -0.0203], ["H", "2i", 0.4452, 0.0978, 0.2224], ["H", "2i", 0.4243, 0.5586, 0.1507], ["N", "2i", 0.0458, 0.5937, 0.82], ["N", "2i", 0.1024, 0.7763, 0.092], ["N", "2i", 0.1444, 0.2256, 0.0201], ["N", "2i", 0.2255, 0.5442, 0.8344], ["N", "2i", 0.2943, 0.5961, 0.9349], ["F", "2i", 0.1066, 0.7875, 0.5442], ["F", "2i", 0.3048, 0.9734, 0.4842], ["F", "2i", 0.3405, 0.8144, 0.6473]], "relaxed_in": "r²SCAN+rVV10", "starting_structure": "a measured one from the Crystallography Open Database"}, "values": {"mean_charges_e": {"C": 0.43, "H": 0.07, "N": -0.88, "F": -0.68}, "charges_of_unlike_sites_e": {"C1": 1.05, "C2": 1.02, "C3": 1.06, "C4": 0.0, "C5": 0.01, "C6": 1.82, "C7": -0.03, "C8": 0.35, "C9": 0.35, "C10": -0.02, "C11": 0.0, "C12": -0.01, "C13": 0.0, "H1": 0.07, "H2": 0.1, "H3": 0.03, "H4": 0.05, "H5": 0.04, "H6": 0.11, "H7": 0.06, "H8": 0.09, "H9": 0.09, "H10": 0.04, "H11": 0.03, "H12": 0.12, "N1": -0.69, "N2": -1.23, "N3": -1.31, "N4": -0.44, "N5": -0.71}, "mean_basin_volumes_Å3": {"C": 8.7, "H": 6.5, "N": 13.2, "F": 15.2}}, "ground_state": {"method": "r²SCAN+rVV10", "program": "our DFT code", "energy_above_hull_meV_per_atom": 320, "magnetic_order": "none"}, "notes_on_the_results": {"notes": ["The basins leave out 4% of the cell, where the density is under 0.001 electrons per bohr³.", "The remaining notes are on the crystal's structure and ground state.", "Its volume ends 8% smaller than in the measured structure from which it began. The calculation leaves out thermal and zero-point expansion."]}, "run_times": {"this_property": ["Our DFT code, r²SCAN+rVV10 single point with Bader charges (66 atoms, 72 k-points): 67 s on 16 vCPUs (Intel Xeon)."]}}